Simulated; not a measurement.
{"formula": "Hf2RuIn", "space_group": "P4/mmm", "property": "plasma frequency and Fermi velocity", "method": {"name": "r²SCAN", "program": "The DFT code and BoltzTraP2 26.3.1", "known_error": "In our tests on 28 metals, its plasma frequencies missed the measured ones by 13% in the median and were mostly too high, most of all in the magnets Fe and FeSn, at 1.7 and 2.6 times the measured."}, "notes": ["BoltzTraP2 interpolated the bands from 1536 irreducible k-points. The sums over the Fermi surface are at 300 K, without spin–orbit coupling. The plasma frequency is Drude's, unscreened. All electrons are taken to have one mean free path λ, which isn't calculated. Correlations that make electrons heavier are left out."], "values": {"plasma_frequency_eV": 3.88, "rms_fermi_velocity_1e5_m_per_s": 4.21, "resistivity_times_mean_free_path_1e-16_ohm_m2": 14.4, "lowest_plasma_frequency_eV": 3.6, "highest_plasma_frequency_eV": 4.38, "resistivity_times_mean_free_path_along_best_axis_1e-16_ohm_m2": 12.1, "resistivity_times_mean_free_path_along_worst_axis_1e-16_ohm_m2": 15.8}, "structure": {"cell": {"a": 3.136, "c": 7.912}, "sites": [["Hf", "2g", 0, 0, 0.2103], ["Ru", "1c", 0.5, 0.5, 0], ["In", "1d", 0.5, 0.5, 0.5]], "relaxed_in": "r²SCAN", "starting_structure": "a calculated one from the Alexandria database"}, "ground_state": {"method": "r²SCAN", "program": "dft", "energy_above_hull_meV_per_atom": 101, "magnetic_order": "none"}, "notes_on_the_results": {"notes": ["The plasma frequency is 3.60 eV in the ab plane and 4.38 along c, with a root mean square of 3.88. On their own k-mesh, these sums have 0.63 states per eV and atom at the Fermi level.", "The resistivity times λ is 15.8 × 10⁻¹⁶ Ω m² in the ab plane and 12.1 along c, with a harmonic mean of 14.4."]}, "run_times": {"this_property": ["r²SCAN single point with band energies, 6 runs (4 atoms, 588 k-points): from 12 s (bands at 105 k-points) to 23 s (bands at 320 k-points) on 4 vCPUs (Intel Xeon), summing to 1.8 min.", "r²SCAN single point with band energies (4 atoms, 588 k-points, bands at 1,536 k-points): 14 s on 16 vCPUs (Intel Xeon).", "BoltzTraP2, band interpolation and Boltzmann transport, 4 runs (4 atoms, 4 bands): from 4 s (105 irreducible k-points) to 18 s (1,536 irreducible k-points) on 4 vCPUs (AMD EPYC), summing to 35 s.", "Together these used 13 vCPU-minutes."]}}